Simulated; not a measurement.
{"formula": "NbOF3", "space_group": "Cmcm", "property": "point defect", "of": {"defect": "S on F's site", "site": ["F", "8g", 0.224, 0.2902, 0.25]}, "method": {"name": "HSE06 supercell at one k-point, with the atoms held where r²SCAN+rVV10 left them after a search in PBEsol, and corrected for its size", "program": "VASP 6.6.1, with our DFT code for the band gap and the permittivities, and pydefect 0.10.1 for the correction"}, "notes": ["Charges from +3 to −1 were calculated, in a supercell of 80 atoms whose images lie 11.1 Å apart. There, at one mean-value k-point, away from Γ, VASP relaxed 16 defect structures with PBEsol, and then, with r²SCAN+rVV10, the best at each charge that the defect held. A relaxation stops, often at its first step in the second functional, once it is predicted to gain under 4 meV more in the first or 8 meV in the second, and that gain is counted. One that runs out of steps may have up to 50 meV left. The size correction (after Kumagai and Oba) uses a static permittivity of 5 to 161 by axis. Of two sites it is on the one that is lowest at a charge of −1, by 0.57 eV in PBEsol. Its other charges were started only there, and on another site its levels may differ.", "In such a compound of Nb, HSE06's gap may be too wide as well as too narrow, and the levels' depths err with it.", "The remaining notes are on the crystal's structure and ground state.", "In a wide-gap oxide of Ti, V, Nb, Ta, Mo or W, the gap in r²SCAN+rVV10 is typically 0 to 15% below the measured edge of absorption, by our tests."], "caution": "Some of these results are doubtful; see the notes after them.", "values": {"host_band_gap_eV": 4.04, "stable_charges": [3, 1, -1], "further_charges_may_be_stable": true, "transition_levels": [{"charges": "+3/+1", "above_valence_band_eV": 3.13, "below_conduction_band_eV": 0.91}, {"charges": "+1/-1", "above_valence_band_eV": 3.23, "below_conduction_band_eV": 0.82}]}, "structure": {"cell": {"a": 8.184, "b": 5.575, "c": 5.615}, "sites": [["Nb", "4c", 0, 0.2236, 0.25], ["O", "4a", 0, 0, 0], ["F", "4b", 0, 0.5, 0], ["F", "8g", 0.224, 0.2902, 0.25]], "relaxed_in": "r²SCAN+rVV10", "starting_structure": "a calculated one from the Open Quantum Materials Database"}, "ground_state": {"method": "r²SCAN+rVV10", "program": "our DFT code", "energy_above_hull_meV_per_atom": 0, "magnetic_order": "none"}, "notes_on_the_results": {"notes": ["VASP then ran HSE06 on five of the defect's structures and on the perfect cell, with the atoms held. Those are the states that were stable in r²SCAN or might become so, and the hybrid hasn't tested any other charge. The valence-band top is the perfect cell's highest level, moved by r²SCAN's step from its k-point to the true top, and the gap of 4.0 eV is HSE06's by our DFT code.", "As the Fermi level rises through the gap, the defect's charge goes from +3 to +1, then −1. (+3/+1) lies 3.13 eV above the valence-band top and 0.91 eV below the conduction-band bottom. It takes more than one electron at once, but there the charge +2 lies 0.01 eV higher, so near that a negative U isn't shown. (+1/−1) lies 3.23 eV above the valence-band top and 0.82 eV below the conduction-band bottom. It takes more than one electron at once, but there the charge 0 lies 0.03 eV higher, so near that a negative U isn't shown.", "Counting from the valence-band top, the study from r²SCAN+rVV10's energies, in the same gap, has (+3/+2) at 3.03 eV; (+2/0) at 3.12 eV; (0/−1) at 3.19 eV.", "At a charge of −1, it has 2 Nb at 2.22 to 2.67 Å, where F had 1 Nb at 1.87 Å, and lies 0.4 Å off the site. At a charge of +1, it has 1 F at 1.75 Å, where F had 1 Nb at 1.87 Å (of which 1 Nb is now 2.45 Å away), and lies 0.5 Å off the site. At a charge of +3, it has 2 F at 1.65 Å, where F had 1 Nb at 1.87 Å (of which 1 Nb is now 2.75 Å away), and lies 0.6 Å off the site, and one F atom has moved 1.0 Å towards the defect's site.", "At a charge of +3, HSE06 leaves a force of 1.0 eV/Å, net of any in the perfect cell, on an atom, so that state might gain up to some tenths of an eV by relaxing.", "No charge more positive than +3 was calculated, though it may reach one, so a level may be missing. Only the nearest neighbours are listed, so longer bonds may be left out."], "on_the_method": {"known_error": "Only two deep acceptors' levels were checked, which were 0.06 and 0.13 eV deeper than measured."}}, "run_times": {"this_property": ["Our DFT code, r²SCAN single point, 2 runs (10 atoms): 5 s (72 k-points) and 8 s (300 k-points) on 4 vCPUs (AMD EPYC).", "Our DFT code, r²SCAN single point with band energies, 2 runs (10 atoms, 72 k-points): 7 s (bands at 4 k-points) and 9 s (bands at 92 k-points) on 4 vCPUs (AMD EPYC).", "Our DFT code, HSE06 single point (10 atoms, 48 k-points): 16 s on 16 vCPUs (AMD EPYC).", "Our DFT code, r²SCAN single point with band energies (10 atoms, 180 k-points, bands at 4 k-points): 6 s on 4 vCPUs (AMD EPYC).", "Our DFT code, r²SCAN DFPT Γ-point phonons, permittivity and Born charges with their ground state (10 atoms, 72 k-points, further k-points of its own for the field's response): 31 s on 16 vCPUs (AMD EPYC).", "pydefect, finite-size charge corrections, 21 runs: 2 to 4 s each on 4 vCPUs, summing to 59 s.", "Its runs, timed or not, include those on the perfect crystal, and the semilocal search for the defect's structures."]}}